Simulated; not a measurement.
{"what": "Decomposition of Mo(N(CH3)2)4 in the gas", "formula": "MoC8H24N4", "about": "The first step by which one uncharged molecule falls into two, in the gas, which competes with atomic layer deposition. Routes of several steps, chains of radicals, reactions between molecules and those on surfaces weren't searched, and any of them can be far faster. The molecule is a precursor, a co-reactant or a possible by-product of a cycle that deposits a conductor, and may never have been made. Formulas show which atoms are joined, and no multiple bonds.", "method": {"program": "The DFT code, in Gaussian basis sets, with all electrons and scalar relativity (X2C), but for the values that are marked as in plane waves.", "search": "The learned potential OrbMol-v2 searched each species' shapes, conformers and spins. It also ranked the breaking of every bond outside a ring, and the usual eliminations, in which an atom or group moves through a ring of up to six to another that then leaves. It sought the saddles of up to six with low products. DFT followed the loss of each ligand from a metal, and what the potential found likeliest of the rest. Retro-ene steps, those that break two bonds of a ring, and most within one alkyl group weren't searched.", "structures": "The lowest few forms of each low spin, and the saddles, were relaxed in PBE0-D3(BJ), which also gave the harmonic vibrations. That used x2c-TZVPPall on C and H, and the energies' basis on other atoms.", "energies": "Single points on those structures, each with a search for lower electronic states, in x2c-TZVPPall (quadruple zeta from K on) with added diffuse functions, and with no counterpoise correction. Open shells are unrestricted, and so is a singlet where that lowers it. Each species has the spin that is lowest in ωB97M-V, which is the main method, and a saddle has the molecule's. ωB97M(2) is a double hybrid, which can fail badly for a partly filled d shell.", "CCSD(T)": "On restricted Hartree–Fock orbitals, in x2c-TZVPPall, plus MP2's change on going to x2c-QZVPPall with added diffuse functions. Hf to Hg instead have cc-pwCVTZ-PP and cc-pwCVQZ-PP, with core potentials. The valence is correlated, with any shells just under it. It isn't extrapolated to a complete basis.", "plane_waves": "Four functionals that are used on metals' surfaces are shown for comparison, and enter no rate. They are PAW single points on the same structures and spins, with 10 Å or more between periodic images, and cutoffs centred on 510 or 570 eV. RPBE has no dispersion, and optB88-vdW is close kin to rev-vdW-DF2, so their agreement shows little.", "thermal_terms": "An ideal gas of rigid rotors with unscaled harmonic vibrations, in one conformer. The entropy of modes under about 100 cm⁻¹ is damped by Grimme's formula. All the methods share these terms, and the spin–orbit shift.", "charges_and_bond_orders": "Intrinsic charges come from the DFT code's own form of intrinsic atomic orbitals, and bond orders are Wiberg–Mayer indices in similar orbitals.", "rates": "A channel with a saddle has transition-state theory's rate, with no tunnelling. One without is a rough ceiling, as no path was calculated: the equilibrium constant, times the rate at which its products would rejoin at every collision of hard spheres 5 Å across. That ceiling and kT/h cap every channel. A barrier to rejoining, a change of spin or the need to line up can make the real rate lower by powers of ten. Each is then slowed to 100 Pa of N2 by Lindemann and Hinshelwood's formula, with strong collisions and harmonic states. They're forward rates alone, and an error of 10 kJ/mol changes one 8-fold at 300 °C. The shared entropies' error can be tenfold too, and isn't in the spread."}, "check_against_measurements": "On 36 measured main-group bond enthalpies (nearly all to H, halogens or alkyls, and none of them to Ga or In), ωB97M-V is off by a mean of 10 kJ/mol (3.1%), and passes the marks that were set beforehand. A check on 9 measured activation energies (of β-hydride elimination from alkyls of B, Al and Ga, and of the decay of SiH4, Si2H6 and GeH4) missed its marks, as only 5 gave a saddle in PBE0. With ωB97M-V added for such saddles, 9 of the same cases give one, and ωB97M-V is off by a mean of 10 kJ/mol (6.3%), and most on Si2H6, whose saddle lies under its products. Its changes between like molecules are 83% off, and too few are clear for a verdict. On 30 measured transition metals' bond enthalpies (nearly all to F, Cl or methyl, and none of them to Zr or Hf), ωB97M-V is off by a mean of 18 kJ/mol (4.8%), and passes the marks that were set beforehand. Those had too few cases like this molecule's fastest channel to check it. Against 5 measured rates of silanes' and aluminium alkyls' eliminations at high pressure, the rates were off by a mean factor of 18.1 in ωB97M-V, 19.8 in PBE0-D3(BJ) and 86.0 in r²SCAN-D4. As free-energy barriers, in ωB97M-V, 8 differences between them of over 0.2 eV (0.68 on average) were 29% off, and 100% had the right sign. So ωB97M-V missed our pass mark (tenfold, with differences under 50% off and 85% right in sign). No transition metal's rate was checked, nor the slowing at low pressure.", "searched": {"starts_of_the_molecule": 74, "channels_ranked_by_the_learned_potential": 6, "saddles_sought": 2, "saddles_that_it_found": 2}, "doubts": ["Some of these results are doubtful; see the notes after them."], "channels": [{"reaction": "Mo(N(CH3)2)4 → Mo(N(CH3)2)3(CH3N) + CH3", "how": "a covalent bond breaks", "products_less_the_molecule": {"enthalpy_at_298_K_kJ_per_mol": {"ωB97M-V": 195.4, "PBE0-D3(BJ)": 178.4, "r²SCAN-D4": 140.1, "ωB97M(2)": 178.4}, "agreement": "They agree on its sign, and span 55 kJ/mol, or 28% of ωB97M-V's.", "the_same_in_plane_waves": {"rev-vdW-DF2": 162.2, "r²SCAN+rVV10": 141.8, "optB88-vdW": 157.7, "RPBE": 119.5}, "spin–orbit_shift_within_those_kJ_per_mol (self-consistent two-component PBE0's)": 0.1, "PBE0-D3(BJ)_entropy_at_298_K_and_1_bar_J_per_mol_K": 198}, "ceiling_on_the_forward_rate_at_300_°C": {"log10_per_s_in_100_Pa_of_N2": {"ωB97M-V": 2.5, "PBE0-D3(BJ)": 4.1, "r²SCAN-D4": 6.6, "ωB97M(2)": 4.1}, "in_ωB97M-V": {"at_high_pressure": {"log10_per_s": 2.5, "Arrhenius_energy_kJ_per_mol": 193, "log10_of_the_prefactor_per_s": 20.1}, "log10_of_the_share_of_10_Pa_of_this_reactant_that_this_step_alone_would_split_at_equilibrium": -1.7}}}, {"reaction": "Mo(N(CH3)2)4 → MoH(N(CH3)2)3 + CH3NCH2", "how": "H moves from C to Mo through a ring of 4 atoms, and the bond between that Mo and N breaks", "products_less_the_molecule": {"enthalpy_at_298_K_kJ_per_mol": {"ωB97M-V": 176.1, "PBE0-D3(BJ)": 180.8, "r²SCAN-D4": 171.0, "ωB97M(2)": 197.4, "CCSD(T)": 181.6}, "agreement": "They agree on its sign, and span 26 kJ/mol, or 15% of ωB97M-V's.", "the_same_in_plane_waves": {"rev-vdW-DF2": 188.7, "r²SCAN+rVV10": 172.5, "optB88-vdW": 188.4, "RPBE": 129.0}, "spin–orbit_shift_within_those_kJ_per_mol (self-consistent two-component PBE0's)": 0.1, "PBE0-D3(BJ)_entropy_at_298_K_and_1_bar_J_per_mol_K": 216}, "spin": "Reaching the products' lowest spins needs a change of spin, whose crossing wasn't calculated.", "saddle": {"notes": "It's the lowest of 40 tries with the learned potential, refined in PBE0-D3(BJ). Only the potential's own saddle, which lies close by, was followed downhill to both sides. In ωB97M-V's enthalpy it lies below the separate products.", "over_the_molecule": {"enthalpy_at_298_K_kJ_per_mol": {"ωB97M-V": 133.2, "PBE0-D3(BJ)": 120.5, "r²SCAN-D4": 95.0, "ωB97M(2)": 115.4, "CCSD(T)": 106.8}, "agreement": "They agree on its sign, and span 38 kJ/mol, or 29% of ωB97M-V's.", "the_same_in_plane_waves": {"rev-vdW-DF2": 81.0, "r²SCAN+rVV10": 92.9, "optB88-vdW": 87.6, "RPBE": 99.8}, "spin–orbit_shift_within_those_kJ_per_mol (self-consistent two-component PBE0's)": 0.2, "PBE0-D3(BJ)_entropy_at_298_K_and_1_bar_J_per_mol_K": 6}, "in_PBE0-D3(BJ)": {"imaginary_wavenumber_cm⁻¹": 635, "breaking": [{"bond": "C–H", "length_Å": 1.666, "PBE0_order": 0.35}, {"bond": "Mo–N", "length_Å": 1.951, "PBE0_order": 0.85}], "forming": [{"bond": "Mo–H", "length_Å": 1.722, "PBE0_order": 0.5}], "atoms_Å": "Mo 0.000 0.000 0.000; C -0.703 -0.965 -2.826; H 0.304 -0.609 -3.036; H -1.412 -0.344 -3.394; H -0.793 -1.992 -3.206; N -0.967 -0.916 -1.417; C -2.259 -1.457 -1.067; H -3.074 -0.906 -1.556; H -2.337 -2.511 -1.368; H -2.425 -1.406 0.010; C 2.745 1.058 -0.919; H 3.655 0.460 -1.065; H 3.069 2.063 -0.612; H 2.227 1.133 -1.872; N 1.895 0.450 0.075; C 2.607 0.366 1.340; H 1.995 -0.110 2.102; H 2.892 1.365 1.698; H 3.533 -0.212 1.223; C 0.938 -2.619 1.150; H 0.365 -3.553 1.057; H 1.538 -2.503 0.245; H 1.630 -2.751 1.996; N 0.073 -1.484 1.337; C -0.712 -1.618 2.534; H -0.084 -1.627 3.440; H -1.426 -0.801 2.623; H -1.280 -2.561 2.538; C -1.168 2.032 2.106; H -2.103 2.593 2.218; H -0.338 2.744 2.219; H -1.108 1.312 2.923; N -1.117 1.361 0.839; C -0.760 2.000 -0.345; H -1.542 2.153 -1.090; H 0.241 1.087 -1.314; H -0.072 2.849 -0.275"}}, "forward_rate_at_300_°C": {"log10_per_s_in_100_Pa_of_N2": {"ωB97M-V": 1.2, "PBE0-D3(BJ)": 2.4, "r²SCAN-D4": 4.7, "ωB97M(2)": 2.9, "CCSD(T)": 3.6}, "in_ωB97M-V": {"at_high_pressure": {"log10_per_s": 1.2, "Arrhenius_energy_kJ_per_mol": 137, "log10_of_the_prefactor_per_s": 13.8}, "log10_of_the_share_of_10_Pa_of_this_reactant_that_this_step_alone_would_split_at_equilibrium": -0.4}}}, {"reaction": "Mo(N(CH3)2)4 → Mo(CH3NCH2)(N(CH3)2)2 + HN(CH3)2", "how": "H moves from C to N through a ring of 5 atoms, and the bond between that N and Mo breaks", "products_less_the_molecule": {"enthalpy_at_298_K_kJ_per_mol": {"ωB97M-V": 157.1, "PBE0-D3(BJ)": 144.8, "r²SCAN-D4": 142.0, "ωB97M(2)": 170.4, "CCSD(T)": 157.1}, "agreement": "They agree on its sign, and span 28 kJ/mol, or 18% of ωB97M-V's.", "the_same_in_plane_waves": {"rev-vdW-DF2": 157.7, "r²SCAN+rVV10": 142.7, "optB88-vdW": 164.0, "RPBE": 95.3}, "spin–orbit_shift_within_those_kJ_per_mol (self-consistent two-component PBE0's)": 0.1, "PBE0-D3(BJ)_entropy_at_298_K_and_1_bar_J_per_mol_K": 210}, "spin": "Reaching the products' lowest spins needs a change of spin, whose crossing wasn't calculated.", "saddle": {"notes": "It's the lowest of 32 tries with the learned potential, refined in PBE0-D3(BJ). Only the potential's own saddle, which lies close by, was followed downhill to both sides.", "over_the_molecule": {"enthalpy_at_298_K_kJ_per_mol": {"ωB97M-V": 174.5, "PBE0-D3(BJ)": 164.4, "r²SCAN-D4": 164.4, "ωB97M(2)": 170.8, "CCSD(T)": 169.8}, "agreement": "They agree on its sign, and span 10 kJ/mol, or 6% of ωB97M-V's.", "the_same_in_plane_waves": {"rev-vdW-DF2": 154.4, "r²SCAN+rVV10": 163.2, "optB88-vdW": 162.4, "RPBE": 165.0}, "PBE0-D3(BJ)_entropy_at_298_K_and_1_bar_J_per_mol_K": -5}, "in_PBE0-D3(BJ)": {"imaginary_wavenumber_cm⁻¹": 1478, "breaking": [{"bond": "C–H", "length_Å": 1.512, "PBE0_order": 0.38}, {"bond": "Mo–N", "length_Å": 2.112, "PBE0_order": 0.59}], "forming": [{"bond": "N–H", "length_Å": 1.292, "PBE0_order": 0.42}], "atoms_Å": "Mo 0.000 0.000 0.000; C -0.245 -1.774 -2.435; H 0.843 -1.758 -2.321; H -0.469 -1.845 -3.507; H -0.622 -2.686 -1.953; N -0.814 -0.575 -1.861; C -2.234 -0.452 -2.081; H -2.476 -0.532 -3.149; H -2.803 -1.232 -1.554; H -2.582 0.517 -1.721; C 1.224 1.201 -1.560; H 1.712 0.829 -2.470; H 1.197 2.298 -1.566; H -0.031 0.449 -1.943; N 1.757 0.608 -0.371; C 2.901 1.145 0.305; H 3.023 0.666 1.279; H 2.803 2.228 0.457; H 3.815 0.972 -0.274; C 0.203 -2.643 1.412; H -0.237 -3.554 0.980; H 1.206 -2.517 0.997; H 0.307 -2.815 2.492; N -0.601 -1.475 1.140; C -1.950 -1.639 1.639; H -1.954 -1.791 2.727; H -2.546 -0.753 1.419; H -2.448 -2.510 1.190; C -0.974 1.725 2.184; H -2.002 1.910 2.525; H -0.370 2.592 2.486; H -0.598 0.846 2.711; N -0.936 1.515 0.748; C -1.436 2.676 0.051; H -2.488 2.865 0.311; H -1.364 2.529 -1.026; H -0.873 3.584 0.309"}}, "forward_rate_at_300_°C": {"log10_per_s_in_100_Pa_of_N2": {"ωB97M-V": -3.0, "PBE0-D3(BJ)": -2.1, "r²SCAN-D4": -2.1, "ωB97M(2)": -2.6, "CCSD(T)": -2.6}, "in_ωB97M-V": {"at_high_pressure": {"log10_per_s": -3.0, "Arrhenius_energy_kJ_per_mol": 180, "log10_of_the_prefactor_per_s": 13.4}, "log10_of_the_share_of_10_Pa_of_this_reactant_that_this_step_alone_would_split_at_equilibrium": -0.1}}}, {"reaction": "Mo(N(CH3)2)4 → Mo(N(CH3)2)3 + N(CH3)2", "how": "a ligand leaves the metal", "products_less_the_molecule": {"enthalpy_at_298_K_kJ_per_mol": {"ωB97M-V": 292.1, "PBE0-D3(BJ)": 272.7, "r²SCAN-D4": 268.5, "ωB97M(2)": 315.9, "CCSD(T)": 302.1}, "agreement": "They agree on its sign, and span 47 kJ/mol, or 16% of ωB97M-V's.", "the_same_in_plane_waves": {"rev-vdW-DF2": 312.4, "r²SCAN+rVV10": 271.0, "optB88-vdW": 311.8, "RPBE": 231.3}, "PBE0-D3(BJ)_entropy_at_298_K_and_1_bar_J_per_mol_K": 219}, "spin": "Reaching the products' lowest spins needs a change of spin, whose crossing wasn't calculated.", "ceiling_on_the_forward_rate_at_300_°C": {"log10_per_s_in_100_Pa_of_N2": {"ωB97M-V": -5.5, "PBE0-D3(BJ)": -3.7, "r²SCAN-D4": -3.3, "ωB97M(2)": -7.7, "CCSD(T)": -6.4}, "in_ωB97M-V": {"at_high_pressure": {"log10_per_s": -5.5, "Arrhenius_energy_kJ_per_mol": 287, "log10_of_the_prefactor_per_s": 20.7}, "log10_of_the_share_of_10_Pa_of_this_reactant_that_this_step_alone_would_split_at_equilibrium": -5.6}}}], "these_channels_together": {"conditions": "10 Pa of the vapour in 100 Pa of N2. In ωB97M-V at 300 °C the fastest is Mo(N(CH3)2)4 → Mo(N(CH3)2)3(CH3N) + CH3, which has only a ceiling. It's for single molecules, with no oligomer counted.", "fastest_of_them_at_300_°C": "the same in every method", "log10_of_the_ceiling_on_the_forward_rate_per_s": {"100 °C": {"ωB97M-V": -5.4, "PBE0-D3(BJ)": -4.0, "r²SCAN-D4": 0.8, "ωB97M(2)": -4.6}, "200 °C": {"ωB97M-V": -1.0, "PBE0-D3(BJ)": 0.7, "r²SCAN-D4": 4.9, "ωB97M(2)": 0.7}, "300 °C": {"ωB97M-V": 2.5, "PBE0-D3(BJ)": 4.1, "r²SCAN-D4": 6.6, "ωB97M(2)": 4.1}, "400 °C": {"ωB97M-V": 5.1, "PBE0-D3(BJ)": 6.2, "r²SCAN-D4": 6.8, "ωB97M(2)": 6.2}}, "spread_across_methods_in_powers_of_ten": {"100 °C": 6.2, "200 °C": 5.9, "300 °C": 4.1, "400 °C": 1.7}, "°C_at_which_the_ceiling_on_the_forward_rate_reaches_0.01_per_s": {"ωB97M-V": 175, "PBE0-D3(BJ)": 135, "r²SCAN-D4": 55, "ωB97M(2)": 145}, "°C_at_which_Mo(N(CH3)2)4 → Mo(N(CH3)2)3(CH3N) + CH3_alone_would_split_1%_of_10_Pa_of_its_reactant_at_equilibrium": {"ωB97M-V": 285, "PBE0-D3(BJ)": 235, "r²SCAN-D4": 125, "ωB97M(2)": 235}}, "species": [{"species": "Mo(N(CH3)2)4", "spin_in_ωB97M-V": "singlet", "spins_relaxed_in_DFT": ["singlet", "triplet"], "in_PBE0-D3(BJ)": {"ligands": [{"ligand": "N(CH3)2", "count": 4, "distances_Å": {"Mo–N": [1.933]}, "summed_bond_order": 0.99, "intrinsic_charge_e": -0.28}], "centre's_charge_e": {"intrinsic": 1.11, "Bader": 1.9}, "dipole_moment_D": 0.0, "highest_filled_level_eV": -3.98, "orbital_gap_eV": 3.64, "zero_point_energy_kJ_per_mol": 857.1, "entropy_at_298_K_J_per_mol_K": 586, "atoms_Å": "Mo 0.000 0.000 0.000; C -0.167 -1.467 -2.587; H 0.908 -1.466 -2.399; H -0.332 -1.097 -3.609; H -0.521 -2.507 -2.557; N -0.844 -0.635 -1.619; C -2.276 -0.647 -1.812; H -2.546 -0.237 -2.796; H -2.693 -1.663 -1.759; H -2.767 -0.038 -1.050; C 2.256 1.152 -1.571; H 3.149 0.674 -1.997; H 2.506 2.209 -1.397; H 1.464 1.108 -2.321; N 1.837 0.486 -0.360; C 2.848 0.562 0.669; H 2.496 0.080 1.583; H 3.117 1.601 0.910; H 3.771 0.054 0.354; C 0.880 -2.504 1.353; H 0.429 -3.448 1.012; H 1.736 -2.284 0.713; H 1.256 -2.674 2.372; N -0.063 -1.410 1.322; C -1.230 -1.687 2.128; H -0.960 -1.815 3.185; H -1.940 -0.861 2.062; H -1.743 -2.606 1.810; C -0.859 2.002 2.030; H -1.857 2.241 2.422; H -0.241 2.905 2.142; H -0.432 1.217 2.656; N -0.932 1.562 0.656; C -1.455 2.593 -0.210; H -2.483 2.861 0.072; H -1.471 2.247 -1.245; H -0.856 3.514 -0.165"}}, {"species": "Mo(N(CH3)2)3", "spin_in_ωB97M-V": "quartet", "spins_relaxed_in_DFT": ["doublet", "quartet"], "other_low_spins'_electronic_energies_over_it_kJ_per_mol": {"doublet": {"ωB97M-V": 42.0, "PBE0-D3(BJ)": 59.8, "r²SCAN-D4": 50.6, "ωB97M(2)": 35.0}}, "in_PBE0-D3(BJ)": {"ligands": [{"ligand": "N(CH3)2", "count": 3, "distances_Å": {"Mo–N": [1.963]}, "summed_bond_order": 0.85, "intrinsic_charge_e": -0.35}], "centre's_charge_e": {"intrinsic": 1.06, "Bader": 1.58}, "atoms_Å": "Mo 0.000 0.000 0.000; C 1.332 -2.640 0.577; H 1.317 -2.174 1.566; H 0.797 -3.598 0.653; H 2.381 -2.869 0.335; N 0.736 -1.774 -0.406; C 0.743 -2.358 -1.722; H 0.285 -1.682 -2.449; H 0.182 -3.304 -1.750; H 1.765 -2.573 -2.067; C 1.425 2.358 -1.220; H 2.496 2.369 -1.471; H 1.107 3.403 -1.096; H 0.888 1.949 -2.079; N 1.165 1.579 -0.037; C 1.857 2.092 1.117; H 1.559 3.126 1.343; H 2.948 2.089 0.971; H 1.641 1.486 2.000; C -2.434 0.068 1.775; H -2.933 0.991 2.103; H -3.171 -0.745 1.842; H -1.637 -0.149 2.491; N -1.902 0.195 0.443; C -2.927 0.480 -0.528; H -2.498 0.573 -1.529; H -3.449 1.421 -0.303; H -3.686 -0.315 -0.564"}}, {"species": "N(CH3)2", "spin_in_ωB97M-V": "doublet", "in_PBE0-D3(BJ)": {"bond_lengths_Å": {"C–H": [1.09, 1.1], "C–N": [1.43]}, "atoms_Å": "C 0.000 0.000 0.000; H 0.303 0.885 -0.580; H 0.842 -0.690 0.051; H -0.813 -0.475 -0.570; N -0.434 0.366 1.310; C -1.540 1.269 1.267; H -2.394 0.826 0.733; H -1.858 1.538 2.274; H -1.280 2.189 0.720"}}, {"species": "Mo(N(CH3)2)3(CH3N)", "spin_in_ωB97M-V": "doublet", "spins_relaxed_in_DFT": ["doublet"], "in_PBE0-D3(BJ)": {"ligands": [{"ligand": "CH3N", "count": 1, "distances_Å": {"Mo–N": [1.741]}, "summed_bond_order": 1.85, "intrinsic_charge_e": -0.44}, {"ligand": "N(CH3)2", "count": 1, "distances_Å": {"Mo–N": [1.946]}, "summed_bond_order": 0.93, "intrinsic_charge_e": -0.27}, {"ligand": "N(CH3)2", "count": 2, "distances_Å": {"Mo–N": [1.965]}, "summed_bond_order": 0.88, "intrinsic_charge_e": -0.31}], "centre's_charge_e": {"intrinsic": 1.33, "Bader": 2.13}, "atoms_Å": "Mo 0.000 0.000 0.000; C -2.332 -1.324 -1.527; H -2.314 -1.553 -2.598; H -2.558 -2.255 -0.996; H -3.160 -0.626 -1.352; N -1.083 -0.782 -1.117; C 2.023 0.328 -2.258; H 2.874 -0.348 -2.423; H 2.303 1.310 -2.664; H 1.171 -0.049 -2.820; N 1.697 0.414 -0.858; C 2.793 0.881 -0.046; H 2.503 0.929 1.007; H 3.121 1.884 -0.350; H 3.660 0.210 -0.121; C -0.704 -1.301 2.642; H -0.196 -1.393 3.613; H -1.373 -0.443 2.689; H -1.321 -2.203 2.514; N 0.251 -1.154 1.570; C 1.095 -2.321 1.458; H 0.512 -3.234 1.265; H 1.812 -2.200 0.644; H 1.662 -2.482 2.385; C -1.645 2.489 0.159; H -1.184 3.482 0.059; H -2.602 2.626 0.682; H -1.860 2.115 -0.843; N -0.787 1.573 0.871; C -0.504 2.035 2.207; H -0.026 3.025 2.191; H 0.167 1.346 2.720; H -1.421 2.130 2.807"}}, {"species": "CH3", "spin_in_ωB97M-V": "doublet", "in_PBE0-D3(BJ)": {"bond_lengths_Å": {"C–H": [1.08]}, "atoms_Å": "C 0.000 0.000 0.000; H 0.208 0.568 0.894; H -0.318 -1.029 0.076; H 0.110 0.460 -0.970"}}, {"species": "MoH(N(CH3)2)3", "spin_in_ωB97M-V": "triplet", "spins_relaxed_in_DFT": ["singlet", "triplet"], "other_low_spins'_electronic_energies_over_it_kJ_per_mol": {"singlet": {"ωB97M-V": 0.7, "PBE0-D3(BJ)": 10.6, "r²SCAN-D4": 13.9, "ωB97M(2)": -12.7}}, "in_PBE0-D3(BJ)": {"ligands": [{"ligand": "N(CH3)2", "count": 3, "distances_Å": {"Mo–N": [1.95]}, "summed_bond_order": 0.89, "intrinsic_charge_e": -0.32}, {"ligand": "H", "count": 1, "distances_Å": {"Mo–H": [1.689]}, "summed_bond_order": 0.9, "intrinsic_charge_e": -0.19}], "centre's_charge_e": {"intrinsic": 1.15, "Bader": 1.83}, "atoms_Å": "Mo 0.000 0.000 0.000; C -1.520 1.039 2.264; H -1.437 2.053 2.678; H -0.712 0.446 2.709; H -2.470 0.611 2.617; N -1.428 1.039 0.827; C -2.458 1.825 0.198; H -3.460 1.450 0.452; H -2.348 1.796 -0.885; H -2.410 2.876 0.519; C -0.360 -2.541 -1.681; H -1.340 -2.990 -1.899; H 0.385 -3.349 -1.709; H -0.126 -1.835 -2.477; N -0.362 -1.872 -0.406; C -0.666 -2.756 0.691; H -1.654 -3.222 0.577; H -0.678 -2.210 1.642; H 0.075 -3.563 0.787; C 2.460 -0.096 1.567; H 1.778 -0.801 2.057; H 3.365 -0.660 1.300; H 2.744 0.657 2.316; N 1.840 0.499 0.411; C 2.707 1.417 -0.281; H 3.621 0.916 -0.632; H 2.198 1.838 -1.146; H 3.018 2.245 0.372; H -0.096 0.628 -1.565"}}, {"species": "CH3NCH2", "spin_in_ωB97M-V": "singlet", "in_PBE0-D3(BJ)": {"bond_lengths_Å": {"C–H": [1.09, 1.1], "C–N": [1.26, 1.44]}, "atoms_Å": "C 0.000 0.000 0.000; H 0.490 0.944 -0.275; H -1.029 0.052 0.350; N 0.572 -1.117 -0.072; C 1.933 -1.149 -0.540; H 2.561 -1.608 0.227; H 1.991 -1.792 -1.421; H 2.336 -0.158 -0.790"}}, {"species": "Mo(CH3NCH2)(N(CH3)2)2", "spin_in_ωB97M-V": "triplet", "spins_relaxed_in_DFT": ["singlet", "triplet", "quintet"], "other_low_spins'_electronic_energies_over_it_kJ_per_mol": {"broken-symmetry singlet": {"ωB97M-V": 32.1, "PBE0-D3(BJ)": 34.3, "r²SCAN-D4": 30.1, "ωB97M(2)": 33.8}}, "in_PBE0-D3(BJ)": {"ligands": [{"ligand": "CH3NCH2", "count": 1, "distances_Å": {"Mo–C": [2.114], "Mo–N": [1.95]}, "summed_bond_order": 1.65, "intrinsic_charge_e": -0.43}, {"ligand": "N(CH3)2", "count": 2, "distances_Å": {"Mo–N": [1.946]}, "summed_bond_order": 0.92, "intrinsic_charge_e": -0.31}], "centre's_charge_e": {"intrinsic": 1.06, "Bader": 1.65}, "atoms_Å": "Mo 0.000 0.000 0.000; C -0.429 2.015 -0.471; H 0.165 2.480 -1.258; H -1.481 2.327 -0.474; N 0.179 1.787 0.760; C -0.341 2.321 1.988; H -0.033 1.700 2.832; H 0.043 3.333 2.163; H -1.438 2.377 1.979; C -1.852 -1.852 1.442; H -2.753 -1.571 2.006; H -1.968 -2.902 1.136; H -1.002 -1.798 2.127; N -1.650 -0.984 0.309; C -2.749 -1.022 -0.624; H -2.567 -0.338 -1.456; H -3.690 -0.721 -0.143; H -2.899 -2.030 -1.036; C 1.693 -1.384 -2.063; H 1.826 -2.474 -2.126; H 0.804 -1.124 -2.642; H 2.559 -0.917 -2.553; N 1.557 -0.945 -0.698; C 2.711 -1.251 0.110; H 3.619 -0.783 -0.296; H 2.577 -0.880 1.129; H 2.893 -2.334 0.166"}}, {"species": "HN(CH3)2", "spin_in_ωB97M-V": "singlet", "in_PBE0-D3(BJ)": {"bond_lengths_Å": {"C–H": [1.09, 1.1], "C–N": [1.45], "N–H": [1.01]}, "atoms_Å": "C 0.000 0.000 0.000; H -0.868 -0.658 0.091; H -0.229 0.743 -0.765; H 0.844 -0.614 -0.354; N 0.241 0.653 1.266; H 0.952 1.363 1.157; C 0.626 -0.271 2.308; H 1.496 -0.897 2.051; H -0.209 -0.944 2.522; H 0.853 0.274 3.225"}}], "relaxed_again_in_plane_waves": {"method": "From the same search, relaxed in rev-vdW-DF2 with the spin held, and with vibrations by finite differences. Its entropy is harmonic, at 1 bar, with softer modes raised to 50 cm⁻¹.", "species": [{"species": "Mo(N(CH3)2)4", "in_rev-vdW-DF2": {"spin": "singlet", "entropy_at_298_K_J_per_mol_K": 618, "wavenumbers_cm⁻¹_(imaginary_as_negative)": "35 70 70 71 79 79 88 88 89 153 153 196 203 211 214 214 216 219 252 252 269 269 280 282 330 341 341 356 358 536 555 555 567 911 911 923 931 1013 1013 1013 1014 1049 1054 1056 1056 1093 1093 1106 1106 1123 1136 1136 1149 1213 1213 1217 1222 1373 1376 1377 1377 1398 1398 1402 1403 1416 1422 1422 1426 1431 1434 1435 1435 1436 1438 1439 1441 1450 1450 1454 1457 2852 2853 2855 2855 2856 2856 2861 2866 2888 2888 2890 2891 2895 2896 2897 2897 2999 3000 3001 3001 3002 3002 3002 3003"}}]}, "notes_on_the_results": {"doubts": ["ωB97M-V's barrier of Mo(N(CH3)2)4 → MoH(N(CH3)2)3 + CH3NCH2 is 26 kJ/mol above CCSD(T)'s 118 (both electronic), so the main value is unsure.", "The methods disagree on the spin of MoH(N(CH3)2)3: the singlet is lower in ωB97M(2). Every value is for the triplet."]}, "run_times": ["search over shapes, conformers and spins, with the learned potential OrbMol-v2, 5 runs (27 to 37 atoms): 285 to 457 s each on 16 vCPUs (AMD EPYC).", "rev-vdW-DF2 relaxations and vibrations in plane waves, in the DFT code (37 atoms): 2,578 s on 16 vCPUs (AMD EPYC).", "single points in four functionals in plane waves, in the DFT code, 8 runs (27 to 37 atoms): 82 to 171 s each on 16 vCPUs (AMD EPYC).", "PBE0-D3(BJ) relaxations and vibrations, in the DFT code, 5 runs (27 to 37 atoms): 415 to 1,155 s each on 16 vCPUs (AMD EPYC).", "single points in four functionals, with PBE0's charges and bond orders, in the DFT code, 10 runs (27 to 37 atoms): 94 to 1,053 s each on 16 vCPUs (AMD EPYC).", "survey of the ways to fall apart, with the learned potential OrbMol-v2 (37 atoms): 110 s on 16 vCPUs (AMD EPYC).", "PBE0 single points without and with spin–orbit coupling, in the DFT code, 4 runs (33 to 37 atoms): 37 to 150 s each on 16 vCPUs (AMD EPYC).", "CCSD(T) in a triple-zeta basis, and MP2 in a quadruple-zeta one, in the DFT code, 6 runs (27 to 37 atoms): 95 to 178 s each on one H200.", "PBE0 single points without and with spin–orbit coupling, in the DFT code, 3 runs (27 to 29 atoms): 83 to 231 s each on 8 vCPUs (AMD EPYC).", "search over shapes, conformers and spins, with the learned potential OrbMol-v2, 4 runs (4 to 10 atoms): 13 to 23 s each on 4 vCPUs (AMD EPYC, Intel Xeon).", "PBE0-D3(BJ) relaxations and vibrations, in the DFT code, 4 runs (4 to 10 atoms): 8 to 37 s each on 4 vCPUs (AMD EPYC).", "single points in four functionals, with PBE0's charges and bond orders, in the DFT code, 4 runs (4 to 10 atoms): 8 to 22 s each on 4 vCPUs (AMD EPYC).", "PBE0 single points without and with spin–orbit coupling, in the DFT code, 4 runs (4 to 10 atoms): 3 to 10 s each on 4 vCPUs (AMD EPYC).", "CCSD(T) in a triple-zeta basis, and MP2 in a quadruple-zeta one, in the DFT code, 3 runs (8 to 10 atoms): 8 to 25 s each on 8 vCPUs (AMD EPYC).", "single points in four functionals in plane waves, in the DFT code, 4 runs (4 to 10 atoms): 61 to 91 s each on 8 vCPUs (AMD EPYC).", "CCSD(T), with no result as it ran out of memory: 92 s on one H200.", "CCSD(T), not tried on CPUs once it had given no value on a GPU: 1 s on 4 vCPUs (AMD EPYC).", "CCSD(T) in a triple-zeta basis, and MP2 in a quadruple-zeta one, in the DFT code (4 atoms): 4 s on 4 vCPUs (AMD EPYC).", "search for a saddle point, with the learned potential OrbMol-v2, 2 runs (37 atoms): 1,226 to 1,825 s each on 16 vCPUs (AMD EPYC).", "PBE0-D3(BJ) saddle search and vibrations, in the DFT code, 2 runs (37 atoms): 334 to 511 s each on 16 vCPUs (AMD EPYC)."]}